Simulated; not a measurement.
{"formula": "Tl3IBr4", "space_group": "Pmmn", "property": "relaxed structure and formation energy", "method": {"name": "r²SCAN+rVV10", "program": "our DFT code", "known_error": "On layered crystals in our tests, it missed measured formation enthalpies by 0.08 eV per atom and volumes by 1.9% on average. Its competing phases and elements may have used any of our builds. Put on one zero, their energies agreed within 0.13 meV per atom in nine of ten, but about one magnetic run in fifty ended in another state."}, "notes": ["The values with spin–orbit coupling rest on a further run, with no atom moved. All the others leave it out. In our tests on six compounds, our DFT code and VASP differed by 0.01 eV per atom on average in the coupling's effect on the formation energy.", "The hull is built from a list of measured and predicted phases of these elements, in the same method. Most of those were relaxed by a learned potential and then loosely by DFT, which in a few left the potential's cell as it was.", "Without spin–orbit coupling, which lowers free atoms of Tl, Pb, Bi and Po, the cohesive energy is too high.", "A label such as Tl1 counts that element's sites, in the structure's order.", "The formation energy is relative to hcp Tl, solid I₂ and solid Br₂.", "Our list of phases has no other structure of this formula, so none was compared."], "caution": "Some of these results are doubtful; see the notes after them.", "structure": {"origin_choice": 2, "cell": {"a": 6.488, "b": 8.747, "c": 11.789}, "sites": [["Tl", "2a", 0.25, 0.25, 0.1133], ["Tl", "4e", 0.25, 0.0037, 0.6746], ["I", "2b", 0.25, 0.75, 0.3846], ["Br", "2a", 0.25, 0.25, 0.8574], ["Br", "2b", 0.25, 0.75, 0.8576], ["Br", "4e", 0.25, 0.0611, 0.3779]], "relaxed_in": "r²SCAN+rVV10", "before_relaxation": {"source": "a calculated one from the Alexandria database", "space_group": "Pmmn", "origin_choice": 2, "cell": {"a": 6.706, "b": 9.2, "c": 12.039}, "sites": [["Tl", "2a", 0.25, 0.25, 0.1121], ["Tl", "4e", 0.25, 0.007, 0.6798], ["I", "2b", 0.25, 0.75, 0.3753], ["Br", "2a", 0.25, 0.25, 0.8592], ["Br", "2b", 0.25, 0.75, 0.8493], ["Br", "4e", 0.25, 0.0478, 0.3708]]}}, "values": {"formation_energy_eV_per_atom": -0.633, "energy_above_hull_meV_per_atom": 122, "cohesive_energy_eV_per_atom": 2.44, "band_gap_eV": 1.1, "gap_is_direct": true, "least_direct_gap_eV": 1.1, "density_g_per_cm3": 5.26, "volume_Å3_per_atom": 41.82, "magnetic_order": "none", "formation_energy_with_spin_orbit_eV_per_atom": -0.573, "band_gap_with_spin_orbit_eV": 1.13, "least_direct_gap_with_spin_orbit_eV": 1.13, "dimensions_of_bonding": 2, "is_polar": false, "nearest_neighbours_Å": {"I–Br": 2.72, "Tl–Br": 3.02}, "neighbours": {"Tl1": "5 Br (1 at 3.02, 2 at 3.26 and 2 at 3.53 Å)", "Tl2": "5 Br at 3.05 to 3.53 Å [distorted TlBr₅ square pyramid]", "I": "2 Br at 2.72 Å (177° apart)", "Br1": "3 Tl (1 at 3.02 and 2 at 3.05 Å)", "Br2": "4 Tl (2 at 3.10 and 2 at 3.26 Å)", "Br3": "1 I at 2.72 Å and 4 Tl (2 at 3.35 and 2 at 3.53 Å)"}, "shortest_distances_of_other_pairs_Å": {"Tl–I": 3.96}, "lowest_mixture_of_other_formulas": [{"formula": "Tl2Br3", "space_group": "C2/c", "share_of_atoms": 0.625, "formation_energy_eV_per_atom": -0.826, "structure_is_from": "the Materials Project"}, {"formula": "TlBr", "space_group": "Pm-3m", "share_of_atoms": 0.25, "formation_energy_eV_per_atom": -0.954, "structure_is_from": "the Materials Project"}, {"formula": "I2", "share_of_atoms": 0.125}], "energy_above_that_mixture_meV_per_atom": 122}, "notes_on_the_results": {"notes": ["DFT reaches this structure both by itself and after a learned potential has taken the relaxation's first steps. No distortion of lower symmetry was looked for, except any that an order of spins or orbitals brings, so the crystal may be unstable against one.", "Through its 5 Br, each Tl shares edges with 4 Tl, and corners with 6 Tl (Tl–Br–Tl 90 to 168°). That count leaves out I.", "The strongest bonds, judged by their lengths, form layers, and the shortest contact between those is Tl–Br at 3.53 Å.", "No moments survive from a start with parallel spins.", "The band gap is direct, at the zone-boundary point k = (0.5, 0.5, 0). Here k is in the reciprocal axes of the conventional cell.", "At its size, the gap in r²SCAN+rVV10 is typically 20 to 40% too narrow, by our tests, and can be under half the real one."]}, "run_times": {"relaxation_and_ground_state": ["The learned potential PET-MAD, first guess at the structure, which DFT may not use (16 atoms): 14 s on 4 vCPUs (AMD EPYC).", "Our DFT code, r²SCAN+rVV10 single point, 3 runs (16 atoms): from 11 s (12 k-points) to 36 s (18 k-points, spin-polarised) on 4 vCPUs (Intel Xeon), summing to 76 s.", "Our DFT code, r²SCAN+rVV10 relaxation, 4 runs (16 atoms): from 10 s (12 k-points, 5 steps) to 26 s (72 k-points, 6 steps) on 16 vCPUs (Intel Xeon), summing to 69 s.", "Our DFT code, r²SCAN+rVV10 single point with band energies, 3 runs (16 atoms, 18 k-points): from 10 s to 16 s (both of those: bands at 40 k-points) on 16 vCPUs, summing to 37 s.", "Our DFT code, r²SCAN+rVV10+SOC single point with band energies (16 atoms, 12 k-points, bands at 12 k-points): 19 s on 16 vCPUs (Intel Xeon).", "Together these used 39 vCPU-minutes."]}}